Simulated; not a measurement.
{"formula": "Ca3AgAl3Ge2", "space_group": "P-62m", "property": "orbital make-up of the electronic states", "method": {"name": "r²SCAN, with Löwdin's projections of the states", "program": "our DFT code", "known_error": "In our tests on 61 crystals, our DFT code and VASP agreed within 0.05 eV on a centre and 1 point on a share nine times in ten, but another choice of orbitals often changes a share by 10 to 60% of itself, and typically moves a centre by 0.1 eV, or by 0.3 for an early metal's d and 0.7 for a metal's p."}, "notes": ["Our DFT code projects the states on free atoms' orbitals, made orthogonal by Löwdin's method, and our own script averages over energy, so counts and shares are approximate.", "A shell's centre is the mean energy of the middle 80% of its filled states, over all its element's atoms, and its marks are the means around their 10% and 90% points. Its count includes its share of the bonds, so a formally empty shell has one too.", "Energies are from the Fermi level, and states are counted down to −12 eV, or −17 for Al 3p, Ge 4s and Ge 4p. A shell may have gaps between its marks, so its centre is a mean and needn't be a level. Weight in a distant band can pull a mark far out, and the centre too.", "Densities of states are of both spins, and are converged to about 5%, except beside narrow peaks and in dips. Those at the Fermi level are averaged over about 0.1 eV, so beside a steep edge they take in its tail.", "The rest of the states lies in shells that aren't named, such as most elements' outer s, or in no orbital, as between the atoms. Most metals' empty p shells aren't projected on, so their neighbours' counts and shares take in part of that weight.", "The empty d shell of Ca is projected on for the shares, and not for the counts.", "The d shell of Ca is wide enough to take in part of the neighbours' states, so its weight at the Fermi level can be too high."], "values": {"filled_shells": {"Ag 4d": {"electrons_per_atom": 9.7, "centre_eV": -5.77, "lower_mark_eV": -6.3, "upper_mark_eV": -5.1}, "Al 3p": {"electrons_per_atom": 2.5, "centre_eV": -3.13, "lower_mark_eV": -7.9, "upper_mark_eV": -0.8}, "Ge 4s": {"electrons_per_atom": 1.5, "centre_eV": -8.61, "lower_mark_eV": -9.8, "upper_mark_eV": -4.2}, "Ge 4p": {"electrons_per_atom": 3.6, "centre_eV": -2.44, "lower_mark_eV": -5.1, "upper_mark_eV": -0.9}}, "states_at_the_fermi_level_per_eV_per_atom": 0.16, "mean_states_per_eV_per_atom_in_ranges_from_the_fermi_level": {"−1.5 to 0 eV": 0.39, "−0.3 to 0 eV": 0.16, "0 to 0.3 eV": 0.2, "0 to 1.5 eV": 0.33}, "shares_at_the_fermi_level_percent": {"Al 3p": 29, "Ca 3d": 21, "Ge 4p": 19, "Ge 4s": 5, "Ag 4d": 4, "the rest": 22}, "states_at_the_fermi_level_per_eV_per_atom_of_its_element": {"Ca 3d": 0.1, "Ag 4d": 0.054, "Al 3p": 0.14, "Ge 4s": 0.036, "Ge 4p": 0.14}}, "structure": {"cell": {"a": 7, "c": 4.448}, "sites": [["Ca", "3f", 0.4281, 0, 0], ["Ag", "1a", 0, 0, 0], ["Al", "3g", 0.7618, 0, 0.5], ["Ge", "2d", "1/3", "2/3", 0.5]], "relaxed_in": "r²SCAN", "starting_structure": "a calculated one from the Alexandria database"}, "ground_state": {"method": "r²SCAN", "program": "our DFT code", "energy_above_hull_meV_per_atom": 0, "magnetic_order": "none"}, "notes_on_the_results": {"notes": ["Within 1.5 eV of the Fermi level the density of states, per eV and atom and averaged over about 0.1 eV, is highest (0.61) at −0.90 eV. Within 1.5 eV of the Fermi level it is lowest (0.15) at −0.30 eV."]}, "run_times": {"this_property": ["Our DFT code, r²SCAN single point with density of states, 2 runs (9 atoms, 288 k-points, 1,815-point k-mesh for the density of states): 18 s each on 16 vCPUs (AMD EPYC).", "Of these, the runs added for the analysis of the shells (methods run: r²SCAN) used 4.8 vCPU-minutes.", "Of these, the runs added for the analysis of the Fermi level (methods run: r²SCAN) used 4.8 vCPU-minutes.", "A calculation may also rest on runs that weren't added for it."]}}